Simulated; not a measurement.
{"formula": "Nb7Co6", "space_group": "R-3m", "property": "pair of antisites", "of": {"defect": "Co and Nb on each other's sites", "charge": 0}, "method": {"name": "r²SCAN supercell, relaxed in a fixed cell", "program": "dft", "known_error": "It wasn't checked against measurement; in seven tests a larger cell changed it by up to 0.34 eV, and may change it by more where the two atoms aren't neighbours or leave their sites."}, "notes": ["Two nearby atoms of unlike elements, from among Co and Nb, were exchanged in an antiferromagnetic supercell of 52 atoms that repeats every 9.8 Å, and all atoms were relaxed in the fixed cell.", "An element's sites are numbered in the order in which the structure lists them.", "The remaining notes are on the crystal's structure and ground state.", "r²SCAN puts the magnetic metals Cr, Fe and Co too low in energy beside many of their compounds, so one that has been made can seem unstable, most of all where that element is among its competing phases.", "r²SCAN can give a metal moments that are too large, or that the real one lacks, and can choose the wrong order."], "caution": "The crystal's structure or ground state is in some doubt; see the notes after the results.", "values": {"energy_to_exchange_two_nearby_atoms_eV": 0.62}, "structure": {"cell": {"a": 4.969, "c": 26.214}, "sites": [["Nb", "3a", 0, 0, 0], ["Nb", "6c", 0, 0, 0.1654], ["Nb", "6c", 0, 0, 0.3464], ["Nb", "6c", 0, 0, 0.4505], ["Co", "18h", 0.1626, 0.8374, 0.7452]], "relaxed_in": "r²SCAN", "starting_structure": "a calculated one from the Materials Project"}, "ground_state": {"method": "r²SCAN", "program": "dft", "energy_above_hull_meV_per_atom": 41, "magnetic_order": "antiferromagnetic"}, "notes_on_the_results": {"notes": ["The cheapest pair is Co–Nb1 (2.53 Å), whose exchange takes 0.62 eV.", "The mean distance to the atoms that were nearest to each site goes from 2.48 to 2.51 Å with Nb on Co's site (5 Co) and from 2.53 to 2.46 Å with Co on Nb1's site (1 Nb and 5 Co, which end at 2.37 to 2.53 Å).", "The exchanged atoms' moments: Co +1.4 μB, against −1.2 on its own site. Each is counted in a sphere whose size follows the atom's shortest bond, so part of a change can come from that. It has a net moment of 2.55 μB.", "A learned potential (PET-OMat) gave DFT its first guesses, and found no other low minimum by pushing the atoms around this pair, leaving aside any in which it goes back. Also relaxed: another Co–Nb1 (2.53 Å), 0.15 eV higher; Co–Nb3 (2.77 Å), 0.80 eV higher; Co–Nb4 (2.69 Å), 0.81 eV higher; Co–Nb3 (3.03 Å), 0.83 eV higher; Co–Nb4 (2.71 Å), 0.86 eV higher; Co–Nb3 (2.79 Å), 0.95 eV higher. Further pairs were relaxed only with that potential, which puts Co–Nb3 (3.05 Å), Co–Nb4 (2.65 Å), Co–Nb3 (2.98 Å) and 4 more higher, though it can misrank them.", "The remaining notes are on the crystal's structure and ground state.", "In its magnetic order, a distortion strains the crystal by up to 1.7% and shifts atoms by up to 0.01 Å, which is averaged out in the structure that is given."]}, "run_times": {"this_property": ["The learned potential PET-OMat, relaxations of a supercell with an antisite pair (52 atoms, 14 defect positions): 24 s on 16 vCPUs (AMD EPYC).", "r²SCAN relaxation in a fixed cell, 7 runs (52 atoms, 3×3×3 k-mesh, spin-polarised): from 22 min (5 steps) to 60 min (6 steps) on 16 vCPUs, summing to 3.6 h.", "r²SCAN relaxation in a fixed cell, 4 runs (52 atoms, 3×3×3 k-mesh, spin-polarised): from 43 min (7 steps) to 2.8 h (5 steps) on 32 vCPUs (AMD EPYC), summing to 8.3 h.", "r²SCAN single point, 18 runs (spin-polarised): from 4.8 min (13 atoms, 768 k-points) to 21 min (52 atoms, 3×3×3 k-mesh) on 16 vCPUs, summing to 3.6 h.", "r²SCAN single point (13 atoms, 108 k-points, spin-polarised): 2.9 min on 4 vCPUs (AMD EPYC).", "r²SCAN single point, 5 runs (52 atoms, spin-polarised): from 9.3 min (3×3×3 k-mesh) to 96 min (192 k-points) on 32 vCPUs, summing to 3.0 h.", "r²SCAN single point, with its SCF unconverged, 4 runs (52 atoms, 3×3×3 k-mesh, spin-polarised): 16 to 17 min each on 16 vCPUs, summing to 66 min.", "r²SCAN relaxation in a fixed cell, with its SCF unconverged, 4 runs (52 atoms, 3×3×3 k-mesh, spin-polarised): 21 to 23 min each on 16 vCPUs (AMD EPYC), summing to 88 min.", "Together these used 518 vCPU-hours.", "Its runs, timed or not, include those on the perfect crystal."]}}